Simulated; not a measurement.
{"formula": "CaNiC2", "space_group": "Amm2", "property": "phonon-limited electrical resistivity", "method": {"name": "An attempt at harmonic phonons and their coupling to the electrons by linear response in r²SCAN, without spin–orbit coupling, and then at the Boltzmann equation, whose result our own script scales to the converged plasma energy", "program": "dft"}, "notes": ["The DFT code relaxed the crystal again in r²SCAN, where its volume is the same. Linear response gave its harmonic phonons and their coupling to the electrons, on a mesh that stands for a supercell 11 Å wide. The electrons' smearing of 0.4 eV, with which the phonons were calculated, can hide a weak charge-density wave. For the sums over the Fermi surface, the phonons and their coupling were interpolated onto a much denser mesh."], "caution": "Some of these results are doubtful; see the notes after them.", "values": {"resistivity_300K_microohm_cm": null}, "structure": {"cell": {"a": 3.673, "b": 4.517, "c": 6.001}, "sites": [["Ca", "2a", 0, 0, 0], ["Ni", "2b", 0.5, 0, 0.3803], ["C", "4e", 0.5, 0.147, 0.6899]], "relaxed_in": "r²SCAN", "starting_structure": "a calculated one from the Open Quantum Materials Database"}, "ground_state": {"method": "r²SCAN", "program": "dft", "energy_above_hull_meV_per_atom": 14, "magnetic_order": "none"}, "notes_on_the_results": {"notes": ["No value is given. It is a semimetal or a poor metal, with a plasma energy of 0.2 eV in r²SCAN, whose few carriers depend too much on the functional and the mesh.", "Its Fermi surface has features that are too fine for the mesh. The run's numbers follow all the same. They may be far off.", "By the Boltzmann equation, phonons give a perfect crystal 13.2 μΩ cm at 300 K, as the inverse of its mean conductivity. It is 10.7 along a, 22.3 along b and 11.3 along c.", "Carriers, in r²SCAN: a plasma energy of 0.23 eV, 0.05 states per eV per atom at the Fermi level, and a root mean square speed of 0.07 × 10⁶ m/s. The plasma energy is a root mean square over directions. It is 0.260 along a, 0.180 along b and 0.235 along c. The density of states is averaged over much less than 0.1 eV, and a mean over that range differs from it.", "Scattering: λ = 0.02, and λ_tr = 0.02 with each collision counted by how much it turns the current. Half of λ_tr comes from phonons under 32.7 meV. The lifetime, by Drude's formula, is 7136 fs.", "In μΩ cm, the resistivity is 1207 λ_tr over the square of the plasma energy in eV, times 0.84 for how fully 300 K excites the phonons, and times 0.03 for the rest: the current favours the states that scatter least, and the bands change within kT of the Fermi level. With only the temperature and the phonons' excitation changed, as in Ziman's formula, it rises by 0.434% per K at 300 K, and falls to 1.05 μΩ cm at 77 K, where that formula errs high. Half of the resistivity at 77 K comes from phonons under 16.9 meV.", "The mean free path, weighted by the current, is 8.95 nm. A square wire 8 nm wide along a, the best of three directions at right angles, would have 17.8 μΩ cm, if its walls scatter every electron diffusely. Wires in other directions may differ: in our two tests on cubic metals, they gave up to 7% more in NiAl, and about twice as much in ReO₃.", "By Drude's formula, the resistivity is scaled from the plasma energy on the Fermi surface's mesh to the converged one. The mean free path isn't scaled, and its change with the mesh isn't given. With an eighth of the points on the mesh for the Fermi surface, the resistivity comes out 5% lower, and changes by up to 9% along single directions, and the wire's differs by 1%. That is usually mostly the coarser mesh's own error, and no error bar. The density of states on the mesh for the Fermi surface is 46% below the converged one, so λ is probably about as much too low. The figure that is given for the states at the Fermi level is the converged one, and not the mesh's. The phonons' own mesh wasn't refined. The phonons were calculated directly at none of the wavevectors that would double the primitive cell, so an instability there could be missed.", "The remaining notes are on the crystal's structure and ground state.", "The crystal lies 14 meV per atom above another structure of this formula, one from our own calculations in space group Cc.", "The ground state's bands, in r²SCAN, touch or overlap only slightly, and that functional can close a real gap."], "on_the_method": {"known_error": "In our tests it gave 0.35 to 1.6 times the measured resistivities of 37 compounds, and typically 0.85 times. Those runs had passed the checks that this one failed."}}, "run_times": {"this_property": ["r²SCAN single point (4 atoms, 180 k-points): 6 s on 4 vCPUs (Intel Xeon).", "r²SCAN relaxation (4 atoms, 672 k-points, 4 steps): 14 s on 4 vCPUs (Intel Xeon).", "r²SCAN relaxation (4 atoms, 4,050 k-points, 2 steps): 14 s on 16 vCPUs (Intel Xeon).", "r²SCAN DFPT electron–phonon coupling with its ground state, Boltzmann resistivity and Eliashberg equations (4 atoms, 9×9×9 k-mesh, 3×3×3 q-mesh, 22×22×22 fine k- and q-mesh): 30 min on 16 vCPUs (Intel Xeon).", "Together these used 8.1 vCPU-hours."]}}